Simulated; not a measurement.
{"formula": "GaNbO4", "space_group": "Pnc2", "property": "elastic stiffness", "method": {"name": "r²SCAN, from the stresses under strains of about 1% with the atoms relaxed, at 0 K", "program": "dft", "known_error": "In our tests of r²SCAN on semiconductors and insulators without moments, the bulk modulus was typically 6% from the measured one (167 crystals), and the shear modulus 4%, mostly too high (57)."}, "notes": ["The constants are the independent ones, in Voigt's notation, with x along a and y in the plane of a and b.", "The first three moduli are a polycrystal's, as Hill's means of Reuss's and Voigt's bounds, and they give the sound speeds and the Debye temperature. The hydrostatic bulk modulus is a single crystal's, in the limit of zero pressure. The minimum conductivity is Cahill's estimate of what vibrations alone would carry in the same solid fully disordered, at high temperature, and isn't the crystal's.", "An elastically stable crystal can still have unstable vibrations.", "The remaining notes are on the crystal's structure and ground state.", "In a wide-gap oxide of Ti, V, Nb, Ta, Mo or W, the gap in r²SCAN is typically 0 to 15% below the measured edge of absorption, by our tests."], "structure": {"cell": {"a": 4.913, "b": 4.657, "c": 5.58}, "sites": [["Ga", "2a", 0, 0, 0], ["Nb", "2b", 0.5, 0, 0.3658], ["O", "4c", 0.1809, 0.2295, 0.2783], ["O", "4c", 0.3248, 0.7241, 0.5569]], "relaxed_in": "r²SCAN", "starting_structure": "a calculated one from the Alexandria database"}, "values": {"bulk_modulus_GPa": 200, "shear_modulus_GPa": 73.7, "young_modulus_GPa": 197, "poisson_ratio": 0.34, "elastically_stable": true, "elastic_constants_GPa": {"C11": 351, "C12": 165, "C13": 108, "C22": 346, "C23": 160, "C33": 267, "C44": 56.3, "C55": 52.3, "C66": 98.8}, "density_g_per_cm3": 5.89, "hydrostatic_bulk_modulus_GPa": 196, "bulk_modulus_bounds_GPa": [196, 203], "shear_modulus_bounds_GPa": [70.5, 76.9], "universal_anisotropy_index": 0.49, "bulk_over_shear_modulus": 2.71, "young_moduli_along_x_y_z_GPa": [267, 218, 189], "linear_compressibilities_along_x_y_z_per_TPa": [1.62, 0.95, 2.52], "longitudinal_sound_speed_km_per_s": 7.11, "transverse_sound_speed_km_per_s": 3.54, "mean_sound_speed_km_per_s": 3.97, "debye_temperature_K": 537, "minimum_lattice_thermal_conductivity_W_per_m_K": 1.6}, "ground_state": {"method": "r²SCAN", "program": "dft", "energy_above_hull_meV_per_atom": 22, "magnetic_order": "none"}, "notes_on_the_results": {"notes": ["The remaining notes are on the crystal's structure and ground state.", "The crystal lies 22 meV per atom above another structure of this formula, one from the Materials Project in space group C2/m."]}, "run_times": {"this_property": ["r²SCAN relaxation in a fixed cell for the elastic constants, 6 runs (12 atoms, 150 k-points): from 15 s (5 steps) to 22 s (6 steps) on 16 vCPUs (AMD EPYC), summing to 1.8 min.", "r²SCAN relaxation in a fixed cell for the elastic constants (12 atoms, 150 k-points, 1 step): 24 s on 4 vCPUs (AMD EPYC).", "Together these used 30 vCPU-minutes."]}}